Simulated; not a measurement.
{"formula": "Sc2ZnSi2", "space_group": "P4/mbm", "property": "electric field gradients and quadrupole couplings", "method": {"name": "r²SCAN", "program": "dft", "known_error": "In our tests on 74 crystals, 83 quadrupole couplings of various elements lay typically 10% from the measured ones, and within 25% four times in five, though small ones can be far off."}, "notes": ["The gradients are for atoms at rest. Vzz is the tensor's principal value of largest size. A coupling is the size of eQVzz/h, for the isotope's tabulated quadrupole moment Q (Stone, IAEA, INDC(NDS)-0833, 2021)."], "caution": "Some of these results are doubtful; see the notes after them.", "structure": {"cell": {"a": 6.543, "c": 4.017}, "sites": [["Sc", "4g", 0.1749, 0.6749, 0], ["Zn", "2b", 0, 0, 0.5], ["Si", "4h", 0.3745, 0.8745, 0.5]], "relaxed_in": "r²SCAN", "starting_structure": "a calculated one from the Open Quantum Materials Database"}, "values": {"sites": {"Sc": {"Vzz_1e21_V_per_m2": -2.09, "asymmetry": 0.97, "Vzz_axis": "at right angles to c", "isotope": "45Sc", "quadrupole_coupling_size_MHz": 11.1, "highest_NQR_line_MHz": 2.14}, "Zn": {"Vzz_1e21_V_per_m2": -0.9, "asymmetry": 0.0, "isotope": "67Zn", "quadrupole_coupling_size_MHz": 2.65, "highest_NQR_line_MHz": 0.796}, "Si": {"Vzz_1e21_V_per_m2": -3.4, "asymmetry": 0.16}}}, "ground_state": {"method": "r²SCAN", "program": "dft", "energy_above_hull_meV_per_atom": 5, "magnetic_order": "none"}, "notes_on_the_results": {"notes": ["At Zn and Si, a coarser mesh of k-points may change the gradient by up to a quarter, or by 0.04 × 10²¹ V/m² where it is small.", "Where the asymmetry is near 1, Vzz's sign and axis say little."]}, "run_times": {"this_property": ["r²SCAN single point with electric field gradients (10 atoms, 2,268 k-points): 14 s on 16 vCPUs (AMD EPYC).", "r²SCAN single point with electric field gradients (10 atoms, 1,078 k-points): 23 s on 4 vCPUs (AMD EPYC).", "Together these used 5.3 vCPU-minutes."]}}